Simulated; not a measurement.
{"formula": "SrIr3Ge2", "space_group": "P6/mmm", "property": "optical response and colour of a metal", "method": {"name": "r²SCAN", "program": "dft", "known_error": "In our tests on 21 metals, its reflectance near 633 nm missed the measured one by 4 percentage points in the median, but by 19 to 28 in copper, TiN and AuAl₂, and in an earlier test by 38 in VN."}, "notes": ["The spectrum is that of independent particles, without local fields or spin–orbit coupling. The free electrons' damping isn't calculated, but taken as 0.1 eV. The transitions between bands are smeared by 0.1 eV, and their lifetimes, which would smooth peaks and dips, are left out.", "A reflectance is a flat surface's at normal incidence, and the colour is that of its mirror reflection in daylight. They and ε are means over polarisations. The film is free-standing and has that mean ε, and the sunlight is AM1.5G. The sphere is far smaller than the wavelength, and a value for a range is a mean over photon energy.", "The lowest plasmon is taken as the first energy at which ε₁ rises through zero with an ε₂ under 2, or under 5 if that zero is sharp. The strongest peak of energy loss can lie far higher. Over 8 eV ε₁ often grazes zero, so the plasmon can be many eV wide, and another zero could have counted. Its energy hasn't been tested against measurement."], "structure": {"cell": {"a": 5.711, "c": 3.767}, "sites": [["Sr", "1a", 0, 0, 0], ["Ir", "3g", 0.5, 0, 0.5], ["Ge", "2c", "1/3", "2/3", 0]], "relaxed_in": "r²SCAN", "starting_structure": "a calculated one from the Alexandria database"}, "values": {"unscreened_plasma_energy_of_free_electrons_eV": 5.71, "least_unscreened_plasma_energy_over_polarisations_eV": 3.16, "polarisation_of_plasmon_and_onset": "along c", "lowest_plasmon_eV": 17.33, "interband_onset_eV": null, "reflectance_percent": {"450 nm": 48, "550 nm": 64, "633 nm": 61, "650 nm": 62}, "permittivity_at_633_nm": {"ε1": -4.4, "ε2": 14}, "interband_ε2": {"0.5 eV": 34, "0.75 eV": 33, "1 eV": 30, "1.25 eV": 25, "1.5 eV": 16, "2 eV": 13, "3 eV": 8.2, "5 eV": 5.9}, "plasmonic_quality_−ε1/ε2_at_633_nm": 0.32, "colour_CIELAB": {"L*": 83, "a*": -7, "b*": 13, "C*": 14}, "sunlight_absorbed_by_an_opaque_piece_percent": 37, "daylight_through_a_10_nm_film_percent": 30, "width_of_hyperbolic_range_eV": 0.0, "absorption_of_a_small_sphere_in_water_um2_per_um3": {"400 to 700 nm": 22, "700 to 1350 nm": 3.9}, "mean_interband_ε2_from_800_to_2500_nm": 27}, "ground_state": {"method": "r²SCAN", "program": "dft", "energy_above_hull_meV_per_atom": 45, "magnetic_order": "none"}, "notes_on_the_results": {"notes": ["The free electrons' plasma energy is 5.71 eV (3.2 across c and 8.8 along c). The plasmon is given for light polarised along c, where the crystal conducts best. That polarisation's ε₁ first rises through zero at 4.14 eV, but with an ε₂ of 6.1 that is too damped to count as a plasmon. The lowest zero that is sharp, or has little loss, is the plasmon at 17.33 eV.", "Up to 8 eV, the mean ε₂ of the transitions between bands has a local peak of 8.0 at 6.2 eV. For light polarised along c, the ε₂ of the transitions between bands is already over 1 at 0.3 eV, the lowest energy that is looked at, so no onset is given. A clear window, in which it stays under 1 just above the plasmon, is looked for only where the plasmon lies under 5 eV.", "At 633 nm, by axis, ε is 2.7 + 17i across c and −18 + 7.0i along c. Depending on the polarisation, it reflects 49% across c and 86% along c, a contrast of 37 points.", "Between 0.5 and 5 eV, a small sphere of it in water absorbs with its most prominent peak at 3.90 eV, where its cross-section for each volume is 52 μm² per μm³ and ε is −0.64 + 6.1i for the polarisation that absorbs most. The sphere's plasmon needs ε₁ near −3.5 and a small ε₂.", "From 6.32 eV to 8 eV, the highest that is looked at, ε₁ is negative for one polarisation and positive for another, and that is the widest of several such stretches. But to count as hyperbolic it has to be larger in size than ε₂ in both, and no such range is 0.05 eV wide. Within that stretch it comes nearest at 7.72 eV, where ε is 1.3 + 5.8i across c and −2.3 + 6.4i along c."]}, "run_times": {"this_property": ["r²SCAN single point with independent-particle optics (6 atoms, 768 k-points, 98 bands, k·p interpolation between the k-points): 61 s on 4 vCPUs (AMD EPYC)."]}}